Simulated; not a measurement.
{"formula": "CrSnMoO6", "space_group": "P4_2nm", "property": "dielectric response", "method": {"name": "r²SCAN+U (U = 1 eV on Cr and 2.7 eV on Mo) finite displacements for the vibrations and the Born charges, by forces and Berry phases, and HSE06 perturbation theory for the electronic permittivity, at 0 K, in its magnetic order", "program": "dft", "known_error": "In our tests of this method on magnetic insulators in which HSE06 gave a value, most of them with a U, the electronic permittivity was typically 5% from the measured one (12 crystals, whose mean errors reached 10%), and the static one typically 7% (15, many measured at room temperature, whose mean errors reached 21%), but no tested crystal had a moment on a 4d or 5d metal."}, "notes": ["Perturbation theory here doesn't take r²SCAN with spin, so the electronic permittivity is HSE06's, on the same structure.", "The indices and the reflectance, at normal incidence, hold well below the gap and above the vibrations, and the polarisability is by Clausius and Mossotti's relation. A single permittivity is a mean over directions, and the single index and the reflectance follow from the mean electronic permittivity. The principal indices are listed lowest first, and the birefringence is their spread.", "Tensors have x along a and y in the plane of a and b, and a Born tensor is that of the atom at its site's listed position, with a row for each direction of the field. An element's sites are numbered in the structure's order.", "The listed frequencies are harmonic, at Γ and transverse, with each degenerate set given once. Stability away from Γ wasn't calculated.", "The static permittivity is for a cell that keeps its shape, so it leaves out any part from a piezoelectric strain.", "The values leave out spin–orbit coupling.", "The remaining notes are on the crystal's structure and ground state.", "The gap in r²SCAN+U may be too narrow, but a U on Mo or W can also open a gap in a crystal that is really a metal.", "r²SCAN+U can choose the wrong magnetic order, or give one to a crystal that really has none."], "caution": "Some of these results are doubtful; see the notes after them.", "values": {"static_permittivity": 19.1, "electronic_permittivity": 5.53, "ionic_permittivity": 13.6, "refractive_index": 2.35, "principal_refractive_indices": [2.301, 2.301, 2.446], "birefringence": 0.145, "reflectance_below_the_gap": 0.162, "electronic_polarisability_Å3_per_formula_unit": 14.3, "static_permittivity_tensor": [[20.7, 0, 0], [0, 20.7, 0], [0, 0, 16.0]], "electronic_permittivity_tensor": [[5.3, 0, 0], [0, 5.3, 0], [0, 0, 5.98]], "born_charges_e": [{"site": "Cr", "mean": 3.47, "tensor": [[3.31, -0.44, 0], [-0.44, 3.31, 0], [0, 0, 3.77]]}, {"site": "Sn", "mean": 4.76, "tensor": [[4.66, -0.43, 0], [-0.43, 4.66, 0], [0, 0, 4.97]]}, {"site": "Mo", "mean": 6.9, "tensor": [[6.72, -1.63, 0], [-1.63, 6.72, 0], [0, 0, 7.26]]}, {"site": "O1", "mean": -2.47, "tensor": [[-2.13, -0.87, -0.39], [-0.87, -2.13, -0.39], [-0.58, -0.58, -3.16]]}, {"site": "O2", "mean": -2.36, "tensor": [[-2.18, -0.92, 0.71], [-0.92, -2.18, 0.71], [0.47, 0.47, -2.71]]}, {"site": "O3", "mean": -2.73, "tensor": [[-3.03, -1.83, 0.08], [-1.83, -3.03, 0.08], [-0.11, -0.11, -2.14]]}], "infrared_active_frequencies_cm-1": [109, 167, 219, 268, 289, 292, 308, 332, 355, 359, 437, 467, 491, 506, 527, 532, 565, 579, 620, 628, 699, 763], "permittivity_that_each_adds": [0.97, 0.0, 1.88, 2.64, 0.07, 0.1, 0.98, 0.39, 0.9, 0.26, 2.7, 0.03, 0.1, 0.65, 0.46, 0.28, 0.79, 0.0, 0.0, 0.41, 0.0, 0.0], "other_optical_frequencies_cm-1": [145, 171, 237, 252, 265, 314, 359, 378, 412, 512, 597, 637, 664, 692, 790], "highest_polar_longitudinal_frequency_cm-1": 785}, "structure": {"cell": {"a": 4.62, "c": 9.352}, "sites": [["Cr", "2a", 0, 0, 0], ["Sn", "2a", 0, 0, 0.3334], ["Mo", "2a", 0, 0, 0.6665], ["O", "4c", 0.1878, 0.1878, 0.8334], ["O", "4c", 0.1976, 0.1976, 0.5047], ["O", "4c", 0.2024, 0.2024, 0.1626]], "relaxed_in": "r²SCAN+U (U = 1 eV on Cr and 2.7 eV on Mo)", "starting_structure": "a calculated one from the Alexandria database"}, "ground_state": {"method": "r²SCAN+U", "program": "dft", "energy_above_hull_meV_per_atom": 15, "magnetic_order": "ferromagnetic"}, "notes_on_the_results": {"notes": ["Of the 13.6 that the ions add to the mean permittivity, 2.70 comes from the vibration at 437 cm⁻¹ (kinetic energy 68% O and 23% Cr), 2.64 from that at 268 cm⁻¹ (57% Mo and 34% O) and 1.88 from that at 219 cm⁻¹ (49% Sn and 38% O). The lowest vibration that adds 0.1 or more is at 109 cm⁻¹ (63% Sn and 30% Mo), and adds 0.97. The polar vibrations' mean frequency, weighted by what each adds and taken over inverse squares, is 257 cm⁻¹.", "The lowest optical vibration's kinetic energy is 63% Sn and 30% Mo, and the highest one's 99% O.", "Where the gap without exact exchange is narrow or closed, as it is here, HSE06's electronic permittivity can be far off.", "For comparison, the crystal was relaxed again and calculated wholly in PBEsol, with a U of 2.8 eV on Cr and 4.38 eV on Mo. Its volume there is 0.2% smaller. Its gap on the k-mesh is then 1.34 eV. That gives a mean electronic permittivity of 6.85 and a static one of 19.9, with the lowest vibration at 106 cm⁻¹. That relaxation, and any run in PBEsol with phonons or Berry phases, count in this record's times, but not in its values.", "The remaining notes are on the crystal's structure and ground state.", "The gap depends on the magnetic order: on the k-points of the final runs in r²SCAN+U, an order with opposed spins at +1.6 meV per Cr or Mo atom has a gap about 0.4 eV wider than the given order's."]}, "run_times": {"this_property": ["r²SCAN+U finite-difference Γ-point phonons with their ground state (18 atoms, 128 k-points, spin-polarised): 4.1 min on 16 vCPUs (AMD EPYC).", "r²SCAN+U single point with Berry-phase polarisation, 22 runs (18 atoms, 256 k-points, spin-polarised): 19 to 59 s each on 16 vCPUs (AMD EPYC), summing to 13 min.", "HSE06 single point (18 atoms, 75 k-points, spin-polarised): 2.6 min on 16 vCPUs (AMD EPYC).", "HSE06 DFPT permittivity and Born charges with their ground state (18 atoms, 75 k-points, further k-points of its own for the field's response, spin-polarised): 5.8 min on 32 vCPUs (AMD EPYC).", "PBEsol+U single point, 5 runs (18 atoms, spin-polarised): from 12 s (32 k-points, light settings) to 28 s (192 k-points) on 4 vCPUs (AMD EPYC), summing to 83 s.", "PBEsol+U search for the lowest filling of the orbitals, 2 runs (18 atoms, 16 k-points, spin-polarised, light settings): 9 to 66 s each on 4 vCPUs (AMD EPYC).", "PBEsol+U relaxation (18 atoms, 75 k-points, spin-polarised, 5 steps): 26 s on 4 vCPUs (AMD EPYC).", "PBEsol+U single point with band energies (18 atoms, 192 k-points, bands at 60 k-points, spin-polarised): 22 s on 16 vCPUs (AMD EPYC).", "PBEsol+U single point with band energies (18 atoms, 192 k-points, bands at 18 k-points, spin-polarised): 32 s on 4 vCPUs (AMD EPYC).", "PBEsol+U DFPT Γ-point phonons, permittivity and Born charges with their ground state (18 atoms, 128 k-points, further k-points of its own for the field's response, spin-polarised): 2.0 min on 16 vCPUs (AMD EPYC).", "Together these used 9.2 vCPU-hours."]}}